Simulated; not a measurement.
{"formula": "Ba2Zn4Sn3Ge", "space_group": "P-4m2", "property": "orbital make-up of the electronic states", "method": {"name": "r²SCAN, with Löwdin's projections of the states", "program": "our DFT code", "known_error": "In our tests on 61 crystals, our DFT code and VASP agreed within 0.05 eV on a centre and 1 point on a share nine times in ten, but another choice of orbitals often changes a share by 10 to 60% of itself, and typically moves a centre by 0.1 eV, or by 0.3 for an early metal's d and 0.7 for a metal's p."}, "notes": ["Our DFT code projects the states on free atoms' orbitals, made orthogonal by Löwdin's method, and our own script averages over energy, so counts and shares are approximate.", "A shell's centre is the mean energy of the middle 80% of its filled states, over all its element's atoms, and its marks are the means around their 10% and 90% points. Its count includes its share of the bonds, so a formally empty shell has one too.", "In our tests against measurement (in arXiv:1505.05245 and arXiv:2007.11150), r²SCAN put the d states of Zn and Cd 1.6 to 3.2 eV too high.", "Energies are from the Fermi level, and states are counted down to −17 eV. A shell may have gaps between its marks, so its centre is a mean and needn't be a level. Weight in a distant band can pull a mark far out, and the centre too.", "Densities of states are of both spins, and are converged to about 5%, except beside narrow peaks and in dips. Those at the Fermi level are averaged over about 0.1 eV, so beside a steep edge they take in its tail.", "The rest of the states lies in shells that aren't named, such as most elements' outer s, or in no orbital, as between the atoms. Most metals' empty p shells aren't projected on, so their neighbours' counts and shares take in part of that weight.", "The empty d shell of Ba is projected on for the shares, and not for the counts.", "The d shell of Ba is wide enough to take in part of the neighbours' states, so its weight at the Fermi level can be too high.", "These states are calculated without spin–orbit coupling, which would split Ba 5p and Sn 5p."], "structure": {"cell": {"a": 4.698, "c": 11.174}, "sites": [["Ba", "2g", 0, 0.5, 0.2495], ["Zn", "1a", 0, 0, 0], ["Zn", "1b", 0.5, 0.5, 0], ["Zn", "2g", 0, 0.5, 0.6266], ["Sn", "1c", 0.5, 0.5, 0.5], ["Sn", "2g", 0, 0.5, 0.8687], ["Ge", "1d", 0, 0, 0.5]], "relaxed_in": "r²SCAN", "starting_structure": "a calculated one from the Alexandria database"}, "values": {"filled_shells": {"Ba 5p": {"electrons_per_atom": 6.0, "centre_eV": -13.77, "lower_mark_eV": -13.9, "upper_mark_eV": -13.2}, "Zn 3d": {"electrons_per_atom": 10.0, "centre_eV": -7.55, "lower_mark_eV": -7.8, "upper_mark_eV": -7.3}, "Sn 5s": {"electrons_per_atom": 1.7, "centre_eV": -7.4, "lower_mark_eV": -9.3, "upper_mark_eV": -3.3}, "Sn 5p": {"electrons_per_atom": 3.8, "centre_eV": -2.41, "lower_mark_eV": -6.2, "upper_mark_eV": -0.6}, "Ge 4s": {"electrons_per_atom": 1.8, "centre_eV": -8.04, "lower_mark_eV": -10.1, "upper_mark_eV": -3.2}, "Ge 4p": {"electrons_per_atom": 3.4, "centre_eV": -2.58, "lower_mark_eV": -6.8, "upper_mark_eV": -0.6}}, "states_at_the_fermi_level_per_eV_per_atom": 0.28, "mean_states_per_eV_per_atom_in_ranges_from_the_fermi_level": {"−1.5 to 0 eV": 0.42, "−0.3 to 0 eV": 0.29, "0 to 0.3 eV": 0.23, "0 to 1.5 eV": 0.26}, "shares_at_the_fermi_level_percent": {"Sn 5p": 46, "Ge 4p": 18, "Ba 5d": 15, "Sn 5s": 3, "Ge 4s": 2, "Zn 3d": 2, "the rest": 14}, "states_at_the_fermi_level_per_eV_per_atom_of_its_element": {"Ba 5d": 0.21, "Zn 3d": 0.011, "Sn 5s": 0.027, "Sn 5p": 0.42, "Ge 4s": 0.069, "Ge 4p": 0.5}}, "ground_state": {"method": "r²SCAN", "program": "our DFT code", "energy_above_hull_meV_per_atom": 18, "magnetic_order": "none"}, "notes_on_the_results": {"notes": ["Within 1.5 eV of the Fermi level the density of states, per eV and atom and averaged over about 0.1 eV, is highest (0.62) at the lower end of that range. Within 1.5 eV of the Fermi level it is lowest (0.14) at +0.70 eV."]}, "run_times": {"this_property": ["Our DFT code, r²SCAN single point with density of states, 2 runs (10 atoms, 256 k-points, 1,176-point k-mesh for the density of states): 39 to 47 s each on 16 vCPUs (AMD EPYC).", "Of these, the runs added for the analysis of the shells (methods run: r²SCAN) used 10 vCPU-minutes.", "Of these, the runs added for the analysis of the Fermi level (methods run: r²SCAN) used 13 vCPU-minutes.", "A calculation may also rest on runs that weren't added for it."]}}